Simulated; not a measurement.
{"formula": "Y6BiSb3Se2", "space_group": "C2/m", "property": "optical response and colour of a metal", "method": {"name": "r²SCAN+rVV10", "program": "dft", "known_error": "In our tests on 21 metals, its reflectance near 633 nm missed the measured one by 4 percentage points in the median, but by 19 to 28 in copper, TiN and AuAl₂, and in an earlier test by 38 in VN."}, "notes": ["The spectrum is that of independent particles, without local fields or spin–orbit coupling. The free electrons' damping isn't calculated, but taken as 0.1 eV. The transitions between bands are smeared by 0.1 eV, and their lifetimes, which would smooth peaks and dips, are left out.", "A reflectance is a flat surface's at normal incidence, and the colour is that of its mirror reflection in daylight. They and ε are means over polarisations. The film is free-standing and has that mean ε, and the sunlight is AM1.5G. The sphere is far smaller than the wavelength, and a value for a range is a mean over photon energy.", "The lowest plasmon is taken as the first energy at which ε₁ rises through zero with an ε₂ under 2, or under 5 if that zero is sharp. The strongest peak of energy loss can lie far higher. Over 8 eV ε₁ often grazes zero, so the plasmon can be many eV wide, and another zero could have counted. Its energy hasn't been tested against measurement."], "values": {"unscreened_plasma_energy_of_free_electrons_eV": 3.85, "least_unscreened_plasma_energy_over_polarisations_eV": 3.77, "polarisation_of_plasmon_and_onset": "none, as they are those of the mean ε", "lowest_plasmon_eV": 15.35, "interband_onset_eV": null, "reflectance_percent": {"450 nm": 35, "550 nm": 35, "633 nm": 31, "650 nm": 31}, "permittivity_at_633_nm": {"ε1": 8.4, "ε2": 6.8}, "interband_ε2": {"0.5 eV": 4.2, "0.75 eV": 1.6, "1 eV": 2.2, "1.25 eV": 3.9, "1.5 eV": 5.1, "2 eV": 6.8, "3 eV": 9.5, "5 eV": 9.5}, "colour_CIELAB": {"L*": 65, "a*": -3, "b*": -2, "C*": 4}, "sunlight_absorbed_by_an_opaque_piece_percent": 62, "daylight_through_a_10_nm_film_percent": 43, "width_of_hyperbolic_range_eV": 0.0, "absorption_of_a_small_sphere_in_water_um2_per_um3": {"400 to 700 nm": 12, "700 to 1350 nm": 12}, "mean_interband_ε2_from_800_to_2500_nm": 3.1}, "structure": {"cell": {"a": 18.656, "b": 4.291, "c": 8.577, "beta": 103.11}, "sites": [["Y", "4i", 0.1687, 0, 0.5797], ["Y", "4i", 0.1699, 0, 0.09], ["Y", "4i", 0.4963, 0, 0.7435], ["Bi", "2a", 0, 0, 0], ["Sb", "2c", 0, 0, 0.5], ["Sb", "4i", 0.3351, 0, 0.1685], ["Se", "4i", 0.331, 0, 0.6634]], "relaxed_in": "r²SCAN+rVV10", "starting_structure": "a calculated one from the Alexandria database"}, "ground_state": {"method": "r²SCAN+rVV10", "program": "dft", "energy_above_hull_meV_per_atom": 13, "magnetic_order": "none"}, "notes_on_the_results": {"notes": ["The free electrons' plasma energy is 3.85 eV (3.9 along b, 3.9 at 28° from a and 3.8 at 15° from c). The mean ε₁ first rises through zero at 1.08 eV, but with an ε₂ of 3.9 that is too damped to count as a plasmon. With such a loss a zero counts only if its width is under a fifth of its energy, and this one's width is 0.30 eV. The lowest zero that is sharp, or has little loss, is the plasmon at 15.35 eV.", "Up to 8 eV, the mean ε₂ of the transitions between bands has a local peak of 9.8 at 3.2 eV. It is already over 1 at 0.3 eV, the lowest energy that is looked at, so no onset is given. A clear window, in which it stays under 1 just above the plasmon, is looked for only where the plasmon lies under 5 eV.", "Between 0.5 and 5 eV, a small sphere of it in water absorbs with its most prominent peak at 0.98 eV, where its cross-section for each volume is 27 μm² per μm³ and ε is −4.7 + 3.2i for the polarisation that absorbs most. By 5 eV that cross-section has risen further, to 44. The sphere's plasmon needs ε₁ near −3.5 and a small ε₂.", "From 5.74 eV to 6.40 eV, ε₁ is negative for one polarisation and positive for another, and that is the widest of several such stretches. But to count as hyperbolic it has to be larger in size than ε₂ in both, and no such range is 0.05 eV wide. Within that stretch it comes nearest at 6.20 eV, where ε is −0.72 + 7.4i along b and 0.48 + 6.7i at 28° from c."]}, "run_times": {"this_property": ["r²SCAN+rVV10 single point with independent-particle optics (12 atoms, 200 k-points, 100-point k-mesh for the optics, 202 bands, k·p interpolation between the k-points): 89 s on 16 vCPUs (AMD EPYC)."]}}